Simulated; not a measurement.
{"material": "amorphous Zr₅₆Si₂₈Al₁₁Hf₅ oxide", "family": "amorphous high-κ oxides", "design": {"base": "Zr", "second": "Hf", "second_percent": 5, "third": "Si", "third_percent": 28, "fourth": "Al", "fourth_percent": 11, "nitrogen": 0}, "nominal_atomic_percent": {"Al": 3.74, "Hf": 1.7, "O": 66.04, "Si": 9.51, "Zr": 19.02}, "method": "One cell of this glass, which learned potentials quenched from the melt and DFT then relaxed. One cell's values scatter about the glass's. Springs kept the hot anions from pairing. So fast a quench leaves more disorder than a real glass has, and the composition may really crystallise or unmix. VASP then calculated the cells in r²SCAN+rVV10 at one k-point, without spin. A cell counts as relaxed if no force is over 0.15 eV/Å. A learned potential proposes how the ions follow a strain or a field, and directions in which it slides are pinned. That can leave one cell's modulus a fifth too high. The moduli are Voigt's averages, an upper bound. Neighbours are counted within 1.32 times the cation's usual distance to its three nearest anions, and their means are over the cations. The mean bond length averages each kind of bond's median. The formation energy is from the elements' crystals and molecules, whose runs had their own cutoff and k-meshes, with no correction. The electrons' responses are plain r²SCAN's. The spectrum is of independent electrons on a finer mesh, with the empty bands raised by HSE06's shift. Tauc's line is fitted where α is 30,000 to 200,000 per cm, and no gap is given where it ends well below the cells' lowest transitions. The index is at 633 nm, from ε∞ in a finite field, with that spectrum's dispersion.", "check_against_measurements": {"summary": "Against measurements on dense films and bulk glasses of oxides and oxynitrides, this method's mean error, and its root-mean-square error in a change, were: density 1% low and 5% (45 cases); Young's modulus 18% low and 21% (29 cases); index 1% high and 3% (34 cases); dielectric constant κ 3% low and 37% (76 cases); Tauc gap 13% low and 23% (31 cases, and 1 with no value). Over amorphous materials of all sorts, they were 1% high and 2% for 50 bond lengths, and 1% high and 13% for 53 coordination numbers. No formation energy or thermal conductivity was compared.", "properties": {"density": {"bar": "met", "least_change_taken_as_resolved": "12%"}, "Young's modulus": {"bar": "missed, with an error in a change of 21% (23% among films), against a bar of 11% and 64% for predicting no change", "least_change_taken_as_resolved": "26%"}, "refractive index": {"bar": "missed, with an error in a change of 4.1% among films, against a bar of 3.5% and 19% for predicting no change", "least_change_taken_as_resolved": "7%"}, "dielectric constant κ": {"bar": "missed, with an error in a change of 37% (45% among films), against a bar of 15% and 90% for predicting no change", "least_change_taken_as_resolved": "57%"}, "Tauc gap": {"bar": "missed, with an error in a change of 23%, against a bar of 9% and 39% for predicting no change", "least_change_taken_as_resolved": "26%"}, "mean bond length": {"bar": "missed, with an error in a change of 2.7% among films, against a bar of 2% and 22% for predicting no change", "least_change_taken_as_resolved": "4%"}, "mean coordination number": {"bar": "missed, with an error in a change of 13% (15% among films), against a bar of 10% and 69% for predicting no change", "least_change_taken_as_resolved": "17%"}}}, "known_limit": "In the comparison with measurements, five of nine films with much La or Zr had a calculated κ of 1.6 to 1.8 times the measured one, though two of LaLuO₃ had a third too little. So a rise in κ that comes from adding either may not be real.", "atoms_in_the_cell": {"Al": 4, "Hf": 2, "O": 66, "Si": 9, "Zr": 19}, "density_g_per_cm3": 4.677, "youngs_modulus_gpa": 104.147, "mean_coordination": 5.559, "mean_bond_length_angstrom": 2.003, "formation_energy_ev_per_atom": -3.383, "static_dielectric_constant": 15.248, "refractive_index": 1.962, "tauc_gap_ev": 5.111, "bulk_modulus_gpa": 96.565, "shear_modulus_gpa": 39.442, "electronic_dielectric_constant": 3.74, "hse06_gap_between_levels_at_gamma_ev": 5.11, "failures": [], "structure_from_the_learned_potential": {"cubic_cell_side_angstrom": 10.876, "positions_angstrom": {"Al": [[0.712, 3.26, 0.564], [0.375, 4.445, 8.382], [7.681, 6.972, 10.63], [8.108, 7.733, 2.671]], "Hf": [[3.742, 4.664, 1.344], [10.642, 6.096, 2.166]], "O": [[2.842, 3.836, 3.262], [2.169, 3.972, 8.51], [1.87, 0.648, 10.062], [7.513, 4.722, 6.411], [9.906, 3.932, 7.318], [9.491, 6.894, 6.153], [10.704, 3.943, 10.037], [8.408, 9.383, 2.122], [0.383, 0.137, 6.301], [2.048, 5.848, 1.267], [6.773, 10.454, 5.597], [1.755, 4.445, 5.782], [6.077, 7.044, 6.482], [4.797, 4.821, 5.791], [6.451, 7.741, 9.621], [2.531, 7.134, 6.491], [9.289, 6.727, 3.359], [6.983, 2.957, 9.955], [7.634, 1.088, 2.666], [0.005, 9.027, 8.577], [8.858, 2.95, 5.001], [10.1, 0.52, 3.119], [0.614, 7.822, 1.817], [7.904, 3.527, 1.898], [0.518, 2.787, 4.022], [2.601, 0.147, 1.638], [4.499, 2.404, 7.925], [0.649, 6.167, 7.942], [5.049, 3.014, 1.995], [4.763, 5.616, 2.748], [4.529, 6.917, 0.354], [4.795, 0.748, 3.694], [8.418, 9.138, 7.604], [6.049, 2.466, 5.306], [4.202, 8.479, 4.451], [10.041, 1.371, 8.64], [4.677, 1.262, 10.527], [7.238, 5.283, 10.205], [3.989, 7.621, 8.586], [0.227, 10.081, 0.626], [4.383, 10.501, 6.507], [3.253, 2.291, 5.478], [7.787, 2.19, 7.358], [4.693, 9.502, 10.258], [2.01, 7.905, 10.435], [6.299, 0.24, 8.643], [8.802, 1.811, 0.244], [6.857, 0.216, 0.197], [2.43, 3.25, 0.367], [8.921, 9.468, 4.719], [2.296, 9.558, 7.49], [10.478, 3.975, 1.763], [2.073, 1.501, 7.813], [5.496, 9.61, 2.335], [0.728, 5.443, 3.888], [9.188, 5.99, 0.736], [0.639, 8.248, 4.872], [2.062, 10.577, 4.337], [5.612, 4.894, 8.161], [3.174, 8.242, 2.043], [4.687, 4.14, 10.424], [0.383, 1.629, 1.077], [8.955, 10.204, 9.91], [6.887, 8.041, 3.92], [9.061, 7.552, 9.742], [7.008, 7.212, 1.41]], "Si": [[6.068, 5.4, 6.648], [4.9, 7.878, 9.934], [6.06, 4.327, 9.612], [2.04, 7.514, 1.117], [9.267, 8.888, 8.955], [5.558, 10.836, 10.106], [1.339, 0.366, 0.713], [1.515, 4.022, 4.204], [8.57, 3.444, 6.533]], "Zr": [[8.815, 4.132, 0.21], [3.583, 10.071, 3.056], [3.173, 2.259, 9.544], [8.034, 8.122, 5.932], [4.125, 8.325, 6.398], [6.617, 2.058, 1.179], [2.572, 0.427, 6.149], [9.564, 2.505, 3.237], [0.553, 6.52, 5.75], [10.838, 10.074, 4.595], [1.821, 7.805, 8.474], [9.331, 10.816, 1.137], [8.174, 1.179, 9.228], [0.615, 0.145, 8.383], [3.401, 3.809, 6.881], [5.966, 1.041, 6.668], [6.942, 10.244, 3.614], [5.189, 7.484, 2.391], [4.639, 2.711, 3.983]]}}, "structure_relaxed_by_dft": {"cubic_cell_side_angstrom": 10.758, "positions_angstrom": {"Al": [[0.665, 3.333, 0.673], [0.312, 4.418, 8.403], [7.56, 6.869, 10.624], [7.968, 7.227, 2.515]], "Hf": [[3.673, 4.887, 1.15], [10.516, 6.089, 2.326]], "O": [[2.712, 3.685, 3.169], [2.089, 3.899, 8.449], [1.629, 0.948, 9.987], [7.538, 4.908, 6.126], [9.79, 3.941, 7.275], [9.755, 6.477, 6.247], [10.496, 3.986, 10.048], [8.376, 8.892, 1.966], [0.463, 10.755, 6.186], [1.855, 5.969, 1.377], [6.867, 0.01, 5.369], [1.796, 4.198, 5.719], [6.02, 7.01, 6.41], [4.783, 4.797, 5.631], [6.352, 7.649, 9.628], [2.699, 6.916, 6.514], [9.133, 6.579, 3.648], [6.815, 2.878, 9.911], [7.669, 0.806, 2.492], [10.744, 8.903, 8.385], [8.842, 2.928, 4.906], [9.941, 0.22, 3.045], [0.481, 7.939, 1.989], [7.767, 3.228, 2.004], [0.537, 2.478, 4.068], [2.484, 0.032, 1.476], [4.473, 2.464, 7.943], [0.785, 6.085, 8.017], [5.129, 3.522, 1.76], [4.482, 5.564, 2.972], [4.306, 6.776, 0.425], [4.771, 1.316, 2.903], [8.284, 8.52, 7.378], [6.137, 2.644, 4.877], [4.22, 8.401, 4.46], [9.815, 1.387, 8.234], [4.599, 1.242, 10.533], [7.153, 5.187, 10.136], [3.942, 7.46, 8.598], [0.033, 10.138, 0.399], [4.439, 10.462, 6.229], [3.646, 2.249, 5.482], [7.539, 2.431, 7.225], [4.591, 9.408, 10.193], [1.912, 8.029, 10.432], [6.13, 0.317, 8.461], [8.854, 1.773, 0.076], [6.781, 0.163, 0.156], [2.371, 3.43, 0.399], [8.942, 9.106, 4.769], [2.451, 9.411, 7.363], [10.27, 3.998, 1.857], [2.069, 1.479, 7.71], [5.571, 9.568, 2.526], [0.685, 5.216, 3.906], [8.836, 6.028, 1.12], [0.85, 7.986, 4.764], [2.147, 10.52, 4.213], [5.673, 4.802, 7.98], [3.123, 8.302, 2.124], [4.498, 4.197, 10.102], [0.43, 1.761, 1.382], [8.71, 10.064, 9.517], [6.858, 7.729, 3.898], [8.991, 7.461, 9.793], [6.617, 7.001, 1.441]], "Si": [[6.031, 5.394, 6.508], [4.803, 7.774, 9.939], [5.982, 4.241, 9.479], [1.9, 7.651, 1.241], [9.121, 8.644, 8.741], [5.474, 10.73, 9.929], [1.159, 0.469, 0.734], [1.442, 3.774, 4.159], [8.512, 3.513, 6.381]], "Zr": [[8.566, 3.944, 0.372], [3.677, 10.256, 2.921], [3.114, 2.341, 9.517], [8.203, 7.428, 5.691], [4.182, 8.295, 6.4], [6.148, 1.793, 1.453], [2.588, 0.458, 6.069], [9.491, 2.252, 3.153], [0.858, 6.294, 5.743], [0.112, 9.777, 4.459], [1.838, 7.743, 8.467], [8.904, 10.493, 0.944], [8.006, 1.257, 9.019], [0.513, 0.182, 8.271], [3.411, 3.814, 6.882], [5.793, 1.342, 6.338], [7.302, 9.899, 3.688], [5.026, 7.458, 2.677], [4.686, 3.413, 3.803]]}}, "run_times": ["melt and quench on the learned potential PET-MAD-S 1.6 (with VASP's single points, to correct its pressure), 6 runs (98 to 103 atoms): 4,787 to 11,280 s each on 4 vCPUs (AMD EPYC).", "r²SCAN+rVV10 relaxation in VASP, 6 runs (98 to 103 atoms): 162 to 861 s each on 16 vCPUs (AMD EPYC, Intel Xeon).", "r²SCAN response to a field in VASP, 4 runs (100 to 103 atoms): 1,357 to 2,155 s each on 16 vCPUs (AMD EPYC, Intel Xeon).", "r²SCAN+rVV10 force constants in VASP, 4 runs (100 to 103 atoms): 536 to 729 s each on 16 vCPUs (AMD EPYC).", "r²SCAN+rVV10 elastic constants in VASP, 6 runs (98 to 103 atoms): 678 to 1,284 s each on 16 vCPUs (AMD EPYC, Intel Xeon).", "HSE06 levels in VASP, 4 runs (100 to 103 atoms): 208 to 253 s each on 16 vCPUs (AMD EPYC, Intel Xeon).", "r²SCAN optical spectrum in VASP, 4 runs (100 to 103 atoms): 611 to 1,001 s each on 16 vCPUs (AMD EPYC, Intel Xeon)."]}